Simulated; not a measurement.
{"formula": "Cs3AgCd2F9", "space_group": "P-3m1", "property": "magnetic ground state among collinear orders", "method": {"name": "r²SCAN", "program": "dft", "known_error": "On oxides and halides that come out as metals without a U in our tests, it told rightly whether a magnet has a net moment or is an antiferromagnet in 25 of 44, and gave moments to 32 of 38 that have no magnetic order. Its competing phases and elements may have used any of our builds. Put on one zero, their energies agreed within 0.13 meV per atom in nine of ten, but about one magnetic run in fifty ended in another state."}, "notes": ["The moments are spins alone, and a site's is that within a sphere whose radius is about 0.4 of its atom's shortest bond.", "A label such as F2 counts that element's sites, in the structure's order.", "Without a U, r²SCAN can turn an insulating oxide or halide with moments into a metal.", "r²SCAN can give a metal moments that are too large, or that the real one lacks, and can choose the wrong order."], "caution": "Some of these results are doubtful; see the notes after them.", "structure": {"cell": {"a": 6.313, "c": 7.738}, "sites": [["Cs", "1a", 0, 0, 0], ["Cs", "2d", "1/3", "2/3", 0.3366], ["Ag", "1b", 0, 0, 0.5], ["Cd", "2d", "1/3", "2/3", 0.8338], ["F", "3e", 0.5, 0, 0], ["F", "6i", 0.1675, 0.8325, 0.667]], "relaxed_in": "r²SCAN", "starting_structure": "a calculated one from the Alexandria database"}, "values": {"magnetic_order": "ferromagnetic", "kind_of_order_is_decided_in_this_method": false, "net_moment_μB_per_formula_unit": 1.0, "magnetisation_T": 0.044, "site_moments_μB": {"Ag": 0.53, "F2": 0.07}, "spin_polarisation_at_fermi_level_percent": -100, "whole_band_gap_of_the_insulating_spin_eV": 3.8, "list_of_orders": [{"order": "parallel spins", "energy_meV_per_magnetic_atom": 0}, {"order": "spins opposed in none of the Ag–Ag pairs at 6.31 Å and all at 7.74 Å", "energy_meV_per_magnetic_atom": 3.3}, {"order": "spins opposed in 1/3 of the Ag–Ag pairs at 6.31 Å and none at 7.74 Å", "energy_meV_per_magnetic_atom": 21}, {"order": "spins opposed in 2/3 of the Ag–Ag pairs at 6.31 Å and all at 7.74 Å", "energy_meV_per_magnetic_atom": 52}]}, "ground_state": {"method": "r²SCAN", "program": "dft", "energy_above_hull_meV_per_atom": 29}, "notes_on_the_results": {"notes": ["By their coarse meshes of k-points, the list's energies can be several meV off.", "The polarisation is averaged over about 0.1 eV, and is negative since it favours the minority spin.", "The magnetic order is undecided, since the lowest states are too close to rank with confidence. One of them has opposed spins and no net moment, and the values are for another.", "This is the lowest state found from eight collinear starts. The list's distances and energies, per Ag, are from rougher runs with fewer k-points, on the structure relaxed from parallel spins. With the full k-points, and relaxed only where that promised a gain, the best other state lies 0.7 meV per Ag higher. The list leaves out further states, from +52 up.", "The Ag ions lie on a symmetry axis and, by a rough count from the net moment, may have their d level partly filled. Uniform strains that split it led to no clearly lower state, but no run started from a Jahn–Teller distortion that alternates from ion to ion. So r²SCAN could have missed a gap that needs such a distortion, or an order of the orbitals or charges.", "The ground state's Fermi level lies about 0.2 eV below a gap of about 3.1 eV, with 1 hole between them for every 15 atoms. It is a half-metal, with its gap in the majority spin."]}}